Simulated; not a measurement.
{"formula": "SmPaGe2O8", "space_group": "I-4m2", "property": "relaxed structure and formation energy", "method": {"name": "r²SCAN", "program": "Our DFT code, and our DFT code for spin–orbit coupling", "known_error": "On compounds of Pa to Cm in our tests, with or without rVV10, it missed over 50 measured formation enthalpies by 0.07 to 0.08 eV per atom and 147 volumes by 2.2% on average. Its competing phases and elements may have used any of our builds. Put on one zero, their energies agreed within 0.13 meV per atom in nine of ten, but about one magnetic run in fifty ended in another state."}, "notes": ["A learned potential took the relaxation's first steps, and DFT finished it. No distortion of lower symmetry was looked for, except any that an order of spins or orbitals brings, so the crystal may be unstable against one.", "The values with spin–orbit coupling rest on a further run, with no atom moved. All the others leave it out. With Pa to Cm we haven't tested the coupling's effect on the formation energy against measurement, and it can differ much between functionals and between programs.", "The hull is built from a list of measured and predicted phases of these elements, in the same method. Most of those were relaxed by a learned potential and then loosely by DFT, which in a few left the potential's cell as it was.", "A label such as Ge1 counts that element's sites, in the structure's order.", "Our list of phases has no other structure of this formula, so none was compared.", "Few compounds of Pa have been made, so a missing competing phase is likelier than usual.", "Sm is calculated as trivalent, with its 4f electrons held in the core, so their moment and levels are left out. Its PAW file is pslibrary's, regenerated with an added f projector that was set by agreement with VASP.", "Protactinium has no stable isotope, so this crystal is radioactive.", "Where empty 5f levels set the gap, that in r²SCAN can be far narrower than a hybrid functional's, and we haven't tested it against measurement.", "With spin–orbit coupling a gap in r²SCAN is usually too narrow, so it needn't be nearer the real one than the gap without."], "values": {"formation_energy_eV_per_atom": -2.875, "energy_above_hull_meV_per_atom": 30, "band_gap_eV": 3.48, "gap_is_direct": false, "least_direct_gap_eV": 3.53, "density_g_per_cm3": 6.7, "volume_Å3_per_atom": 13.51, "magnetic_order_without_4f_moments": "none", "formation_energy_with_spin_orbit_eV_per_atom": -2.884, "band_gap_with_spin_orbit_eV": 3.2, "least_direct_gap_with_spin_orbit_eV": 3.24, "dimensions_of_bonding": 3, "is_polar": false, "nearest_neighbours_Å": {"Ge–O": 1.75, "Pa–O": 2.26, "Sm–O": 2.32}, "neighbours": {"Sm": "8 O (4 at 2.32 and 4 at 2.48 Å)", "Pa": "8 O (4 at 2.26 and 4 at 2.37 Å) [distorted PaO₈ triangular dodecahedron]", "Ge1": "4 O at 1.76 Å [GeO₄ tetrahedron, angles 100 to 114°]", "Ge2": "4 O at 1.75 Å [GeO₄ tetrahedron, angles 93 to 118°]", "O1": "1 Ge at 1.76 Å, 1 Pa at 2.26 Å and 1 Sm at 2.48 Å", "O2": "1 Ge at 1.75 Å, 1 Sm at 2.32 Å and 1 Pa at 2.37 Å"}, "shortest_distances_of_other_pairs_Å": {"Sm–Ge": 3.22, "Pa–Ge": 3.22, "Sm–Pa": 3.9, "Ge–Ge": 3.9}, "lowest_mixture_of_other_formulas": [{"formula": "GeO2", "space_group": "P4_2/mnm", "share_of_atoms": 0.5, "formation_energy_eV_per_atom": -1.818, "structure_is_from": "the Materials Project"}, {"formula": "SmPaO4", "space_group": "R-3m", "share_of_atoms": 0.5, "formation_energy_eV_per_atom": -3.991, "structure_is_from": "Alexandria"}], "energy_above_that_mixture_meV_per_atom": 30}, "structure": {"cell": {"a": 7.101, "c": 6.431}, "sites": [["Sm", "2a", 0, 0, 0], ["Pa", "2c", 0, 0.5, 0.25], ["Ge", "2b", 0, 0, 0.5], ["Ge", "2d", 0, 0.5, 0.75], ["O", "8i", 0.1895, 0, 0.6756], ["O", "8i", 0.3218, 0, 0.0623]], "relaxed_in": "r²SCAN", "before_relaxation": {"source": "a calculated one from the Alexandria database", "space_group": "I-4m2", "cell": {"a": 7.156, "c": 6.488}, "sites": [["Sm", "2a", 0, 0, 0], ["Pa", "2c", 0, 0.5, 0.25], ["Ge", "2b", 0, 0, 0.5], ["Ge", "2d", 0, 0.5, 0.75], ["O", "8i", 0.1897, 0, 0.6768], ["O", "8i", 0.3221, 0, 0.0606]]}}, "notes_on_the_results": {"notes": ["Through its 8 O, Sm shares edges with 4 Pa and 2 Ge, and corners with 4 Ge. Through its 8 O, Pa shares edges with 4 Sm and 2 Ge, and corners with 4 Ge. Through its 4 O, Ge1 shares edges with 2 Sm, and corners with 4 Pa. Through its 4 O, Ge2 shares edges with 2 Pa, and corners with 4 Sm.", "The formation energy is relative to rhombohedral Sm (with weak antiferromagnetic 5d moments in r²SCAN; another order or stacking of that metal may lie slightly lower), tetragonal Pa, diamond Ge and O₂ molecules.", "Formation energies here have false steps from one lanthanide to the next. In our tests against measurement, and relative to La₂O₃, the sesquioxides in plain r²SCAN are bound too weakly by 0.4 eV for each Pr, 0.25 for Nd and 0.1 for Sm, and too strongly for Tb to Tm. The steps are smaller in alloys. The energy above the hull mostly cancels these steps. These calculations overstate the lanthanides' contraction. In our r²SCAN tests against measured cells, insulators' volumes were typically 2% too large with Pr or Nd and 1 to 2% too small with Dy to Tm, against 0.5% too large with Y, La or Lu. Sm's empty 4f level may really lie below the conduction band, and narrow the gap.", "No moments survive from a start with parallel spins.", "The band gap is indirect, from the zone-boundary point k = (1, 0, 0) to the zone-boundary point k = (0.5, 0.5, 0.5). The least direct gap lies at the zone-boundary point k = (0.5, 0, 0.5). Here k is in the reciprocal axes of the conventional cell.", "The earlier builds can't add it with PAW files that hold 4f electrons in the core. The two runs' gaps are 3.23 eV with the coupling and 3.51 eV without it, and the gap that is given adds that change to the ground state's own."]}, "run_times": {"relaxation_and_ground_state": ["The learned potential PET-OMat, first guess at the structure, which DFT may not use (12 atoms): 9 s on 4 vCPUs (AMD EPYC).", "Our DFT code, r²SCAN single point, 2 runs (12 atoms): 21 s (4×4×4 k-mesh, spin-polarised) and 38 s (256 k-points) on 4 vCPUs (Intel Xeon).", "Our DFT code, r²SCAN relaxation (12 atoms, 4×4×4 k-mesh, 6 steps): 24 s on 4 vCPUs (Intel Xeon).", "Our DFT code, r²SCAN single point with band energies, 2 runs (12 atoms, 4×4×4 k-mesh): 29 s (bands at 60 k-points) and 34 s (bands at 45 k-points) on 4 vCPUs (Intel Xeon).", "Our DFT code, r²SCAN single point with band energies (12 atoms, 32 k-points, bands at 10 k-points): 17 s on 4 vCPUs (Intel Xeon).", "Our DFT code, r²SCAN+SOC single point with band energies (12 atoms, 32 k-points, bands at 10 k-points, with a search for the band edges over many further k-points): 68 s on 4 vCPUs (Intel Xeon).", "Together these used 16 vCPU-minutes."]}}